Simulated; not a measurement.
{"formula": "Hg2Ge2AsP3", "space_group": "C2", "property": "point defect", "of": {"defect": "V on Ge's site"}, "method": {"name": "HSE06 supercell at one k-point, with the atoms held where r²SCAN left them after a search in PBEsol, and corrected for its size", "program": "VASP 6.6.1, with our DFT code for the band gap and the permittivities, and pydefect 0.10.1 for the correction", "known_error": "Twelve levels of V to Ni in five semiconductors, none an oxide or halide, lay 0.2 eV too near the valence band on average and up to 0.75; those tests had no host whose gap r²SCAN closes."}, "notes": ["Charges from +1 to −3 were calculated, in a supercell of 48 atoms whose images lie 10.7 Å apart. There, at one mean-value k-point, away from Γ, VASP relaxed 26 defect structures with PBEsol, and then, with r²SCAN, the best at each charge that the defect held. A relaxation stops, often at its first step in the second functional, once it is predicted to gain under 4 meV more in the first or 8 meV in the second, and that gain is counted. One that runs out of steps may have up to 50 meV left. The size correction (after Kumagai and Oba) uses a static permittivity of 19 to 21 by axis, from our DFT code's perturbation theory with r²SCAN. That functional gives this crystal a direct gap of only 0.09 eV, so the permittivity is a rough one, from a coarse k-mesh that avoids the points of high symmetry.", "Where V has a partly filled d or f shell, its levels are less sure, since its structures and spins come from semilocal functionals, and a hybrid too can misplace such a shell.", "Only the nearest neighbours are listed, so longer bonds may be left out.", "The remaining notes are on the crystal's structure and ground state.", "The ground state's two gaps alone don't show whether spin–orbit coupling has inverted the bands."], "caution": "The crystal's structure or ground state is in some doubt; see the notes after the results.", "structure": {"cell": {"a": 12.421, "b": 5.773, "c": 5.803, "beta": 117.37}, "sites": [["Hg", "4c", 0.1303, 0, 0.8684], ["Ge", "4c", 0.1263, 0.4854, 0.38], ["As", "2a", 0, 0.7164, 0], ["P", "2b", 0, 0.2701, 0.5], ["P", "4c", 0.2494, 0.2365, 0.282]], "relaxed_in": "r²SCAN", "starting_structure": "a calculated one from the Open Quantum Materials Database"}, "values": {"host_band_gap_eV": 0.49, "stable_charges": [0, -1], "transition_levels": [{"charges": "0/-1", "above_valence_band_eV": 0.17, "below_conduction_band_eV": 0.32}]}, "ground_state": {"method": "r²SCAN", "program": "our DFT code", "energy_above_hull_meV_per_atom": 22, "magnetic_order": "none"}, "notes_on_the_results": {"notes": ["VASP then ran HSE06 on four of the defect's structures and on the perfect cell, with the atoms held. Those are the states that were stable in r²SCAN or might become so, with any other spin that lay lowest in PBEsol but that neither of the two could hold, and the hybrid hasn't tested any other charge. The valence-band top is the perfect cell's highest level, moved by r²SCAN's step from its k-point to the true top, and the gap of 0.5 eV is HSE06's by our DFT code. Spin–orbit coupling is left out, and may narrow that gap by up to a few tenths of an eV.", "As the Fermi level rises through the gap, the defect's charge goes from 0 to −1. (0/−1) lies 0.17 eV above the valence-band top and 0.32 eV below the conduction-band bottom. No positive state was found to be stable in the gap (though the crossing (+1/0) lies only 0.38 eV inside the valence band).", "Counting from the valence-band top, the study from r²SCAN's energies, in the same gap, has (0/−1) at 0.45 eV.", "At a charge of 0, with one unpaired electron and 77% of the atoms' spin on one V, it has 3 P at 2.31 Å and 1 As at 2.39 Å, where Ge had 3 P at 2.35 Å and 1 As at 2.43 Å. At a charge of −1, with two unpaired electrons and 88% of the atoms' spin on one V, it has 3 P at 2.35 Å and 1 As at 2.43 Å, where Ge had 3 P at 2.35 Å and 1 As at 2.43 Å.", "The remaining notes are on the crystal's structure and ground state.", "In r²SCAN, a gap as narrow as this crystal's is often half the real one, or less."]}, "run_times": {"this_property": ["Our DFT code, r²SCAN single point (8 atoms, 48 k-points): 9 s on 4 vCPUs (Intel Xeon Platinum 8488C).", "Our DFT code, HSE06 single point (8 atoms, 75 k-points): 58 s on 16 vCPUs (AMD EPYC).", "Our DFT code, HSE06 single point with band energies (8 atoms, 75 k-points, bands at 5 k-points): 1.8 min on 16 vCPUs (AMD EPYC).", "Our DFT code, r²SCAN single point with band energies (8 atoms, 5×5×5 k-mesh, bands at 4 k-points): 12 s on 4 vCPUs (AMD EPYC).", "Our DFT code, r²SCAN DFPT permittivity and Born charges with their ground state (8 atoms, 50 k-points): 1.9 min on 16 vCPUs (AMD EPYC).", "Our DFT code, r²SCAN DFPT Γ-point phonons with their ground state (8 atoms, 50 k-points): 11 min on 16 vCPUs (AMD EPYC).", "pydefect, finite-size charge corrections, 38 runs: 2 to 3 s each on 4 vCPUs (AMD EPYC), summing to 96 s.", "Its runs, timed or not, include those on the perfect crystal, and the semilocal search for the defect's structures."]}}